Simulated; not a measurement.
{"formula": "Ag2Co3(P2O7)2", "space_group": "P-1", "property": "a calculation that gave no result", "of": {"calculation": "magnetocrystalline anisotropy", "settings": {"functional": "r2SCAN", "self-consistent": false}}, "method": {"name": "magnetocrystalline anisotropy, for the crystal as relaxed in r²SCAN+U (U = 2.3 eV on Co)", "program": "dft"}, "notes": ["The remaining notes are on the crystal's structure and ground state.", "In our tests on oxides, the gap in r²SCAN with a U missed measured ones by 0.5 eV on average, and was about as often too wide as too narrow.", "r²SCAN+U can choose the wrong magnetic order, or give one to a crystal that really has none."], "caution": "The crystal's structure or ground state is in some doubt; see the notes after the results.", "structure": {"cell": {"a": 5.326, "b": 6.421, "c": 16.422, "alpha": 81.02, "beta": 81.14, "gamma": 72.78}, "sites": [["Ag", "2i", 0.1067, 0.2689, 0.4767], ["Ag", "2i", 0.4052, 0.7309, 0.6315], ["Co", "2i", 0.0263, 0.6393, 0.3011], ["Co", "2i", 0.2015, 0.2824, 0.0872], ["Co", "2i", 0.2336, 0.9581, 0.841], ["P", "2i", 0.1791, 0.1031, 0.2793], ["P", "2i", 0.2932, 0.7818, 0.0418], ["P", "2i", 0.3622, 0.4261, 0.8248], ["P", "2i", 0.4217, 0.761, 0.4138], ["O", "2i", 0.0175, 0.0239, 0.727], ["O", "2i", 0.0397, 0.3073, 0.3226], ["O", "2i", 0.1192, 0.9855, 0.0809], ["O", "2i", 0.1588, 0.6029, 0.0499], ["O", "2i", 0.1742, 0.6494, 0.8438], ["O", "2i", 0.2134, 0.2849, 0.7959], ["O", "2i", 0.2816, 0.3463, 0.593], ["O", "2i", 0.2605, 0.613, 0.3977], ["O", "2i", 0.3066, 0.8678, 0.4927], ["O", "2i", 0.351, 0.1411, 0.1988], ["O", "2i", 0.3957, 0.5519, 0.2317], ["O", "2i", 0.3957, 0.9577, 0.3383], ["O", "2i", 0.4098, 0.8417, 0.9531], ["O", "2i", 0.4427, 0.3009, 0.9131]], "relaxed_in": "r²SCAN+U (U = 2.3 eV on Co)", "starting_structure": "a measured one from the Crystallography Open Database"}, "ground_state": {"method": "r²SCAN+U", "program": "dft", "energy_above_hull_meV_per_atom": 0, "magnetic_order": "antiferromagnetic", "kind_of_order_is_decided_in_this_method": false}, "notes_on_the_results": {"notes": ["The anisotropy is not settled, since the spins' response to spin–orbit coupling comes out unstable. An unstable response may be the method's fault, or the calculated collinear order may be no minimum.", "The remaining notes are on the crystal's structure and ground state.", "The magnetic order is undecided, since the lowest states are too close to rank with confidence."]}, "run_times": {"this_calculation": ["r²SCAN single point with force-theorem magnetic anisotropy, stopped by an error, 3 runs (46 atoms, 24 k-points, spin-polarised): 11 to 15 min each on 16 vCPUs (AMD EPYC), summing to 37 min."]}}